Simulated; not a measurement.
{"formula": "C6H8CdN10O4", "space_group": "C2/c", "property": "surface energy and band edges", "of": {"face": "(1 1 0)", "termination": "H, with N at 0.33 Å beneath it as cut"}, "method": {"name": "r²SCAN+rVV10 on a slab, with HSE06 for the band edges that are marked so", "program": "dft", "known_error": "In our tests on ten faces, ionisation energies were on average 0.4 eV off in HSE06 and 0.8 in r²SCAN, and up to 1.1 and 1.7 too low (MgO), and seven faces' affinities 0.3 and 0.4 eV off on average, and up to 0.9 and 1.2; the surface energy is untested."}, "notes": ["The band edges are the crystal's own, and leave out the face's states in the gap.", "Layers, chains or molecules can stay where the learned potential left them, with forces under the limit, so the outer atoms' moves are unsure.", "The cut parts a slightly buckled plane of atoms, and a face that ends in the whole plane can have very different values.", "The slab is bare and stoichiometric. A learned potential (PET-OMat) chose its cut and starting positions, from which r²SCAN+rVV10 relaxed it, with its middle held. A reconstruction may have been missed.", "The remaining notes are on the crystal's structure and ground state.", "The gap in r²SCAN+rVV10 is typically 20 to 30% too narrow, by our tests."], "structure": {"cell": {"a": 13.602, "b": 10.466, "c": 8.643, "beta": 106.54}, "sites": [["Cd", "4e", 0, 0.2, 0.25], ["C", "8f", 0.0915, 0.3569, 0.0759], ["C", "8f", 0.1335, 0.4167, 0.9479], ["C", "8f", 0.2283, 0.0688, 0.4085], ["O", "8f", 0.0006, 0.3145, 0.0257], ["O", "8f", 0.1446, 0.3499, 0.2196], ["N", "8f", 0.1002, 0.0487, 0.9246], ["N", "8f", 0.1257, 0.0639, 0.3678], ["N", "8f", 0.1804, 0.1112, 0.9969], ["N", "8f", 0.2137, 0.34, 0.6267], ["N", "8f", 0.2373, 0.4608, 0.0093], ["H", "8f", 0.085, 0.4963, 0.89], ["H", "8f", 0.1314, 0.3448, 0.856], ["H", "8f", 0.1367, 0.3381, 0.5746], ["H", "8f", 0.2501, 0.2612, 0.6845]], "relaxed_in": "r²SCAN+rVV10", "starting_structure": "a measured one from the Crystallography Open Database", "slab": {"atoms": 174, "thickness_A": 24.5, "surface_cell": {"a": 8.58, "b": 8.64, "gamma": 103.0}}}, "values": {"surface_energy_J_per_m2": 0.38, "ionisation_energy_eV": 7.13, "electron_affinity_eV": 2.53, "ionisation_energy_hse06_eV": 7.71, "electron_affinity_hse06_eV": 1.98, "gap_at_face_eV": 4.08, "filled_surface_states_above_valence_top_eV": 0.35, "empty_surface_states_below_conduction_bottom_eV": 0.17, "tensile_surface_stress_averaged_over_directions_N_per_m": 0.2, "outer_atoms_move_out_from_slab_middle_A": {"H": 0.18}}, "ground_state": {"method": "r²SCAN+rVV10", "program": "dft", "energy_above_hull_meV_per_atom": 219, "magnetic_order": "none"}, "notes_on_the_results": {"notes": ["The cut breaks 2.8 Cd–N (2.24 Å) bonds per nm², besides 2.8 H···O (1.85 Å) hydrogen bonds, for the two new faces together."]}, "run_times": {"this_property": ["The learned potential PET-OMat, first guess at the structure, which DFT may not use (58 atoms): 22 s on 4 vCPUs (AMD EPYC).", "The learned potential PET-OMat, screening and relaxations of candidate slabs, 4 runs: from 4.9 min (at most 128 atoms, 1 face) to 22 min (at most 200 atoms, 7 faces) on 16 vCPUs, summing to 46 min.", "r²SCAN+rVV10 relaxation in a fixed cell, 7 runs (4 k-points, cell with vacuum): from 33 s (116 atoms, 12 steps) to 4.5 min (174 atoms, 15 steps) on 16 vCPUs, summing to 15 min.", "r²SCAN+rVV10 relaxation in a fixed cell (174 atoms, 4 k-points, cell with vacuum, 13 steps): 10 s on one H100 GPU.", "r²SCAN+rVV10 single point, 12 runs: from 7 s (58 atoms, 24 k-points) to 81 s (174 atoms, 9 k-points, cell with vacuum) on 16 vCPUs, summing to 8.6 min.", "r²SCAN+rVV10 single point (58 atoms, 3×3×3 k-mesh): 10 s on 4 vCPUs (AMD EPYC 9R05).", "r²SCAN+rVV10 single point (174 atoms, 9 k-points, cell with vacuum): 5 s on one H100 GPU.", "r²SCAN+rVV10 single point with band energies, 5 runs: from 6 s (58 atoms, 9 k-points, bands at 1 k-point) to 4.4 min (174 atoms, 6 k-points, bands at 17 k-points, cell with vacuum) on 16 vCPUs (Intel Xeon), summing to 12 min.", "r²SCAN+rVV10 single point with band energies (58 atoms, 12 k-points, bands at 1 k-point): 15 s on 4 vCPUs (Intel Xeon 6975P-C).", "HSE06 single point with band energies (58 atoms, 9 k-points, bands at 4 k-points): 31 s on 16 vCPUs (AMD EPYC).", "HSE06 single point, 3 runs (116 atoms, 4 k-points, cell with vacuum): 98 s to 3.6 min each on 16 vCPUs (Intel Xeon), summing to 7.8 min.", "Together these used 24 vCPU-hours and 15 s of an H100.", "These runs were for 4 cuts of its faces together."]}}